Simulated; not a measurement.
{"series": "In on Y's site in different crystals", "what_changes": "the host, in order of its band gap", "about": "These values are gathered from the members' own records, and the series may have further members that aren't given here. A pair of members is compared in the methods that have both. The methods disagree on it if two put it in opposite orders, each by more than any stated margin, and it's otherwise too close to tell if one is within that margin. Signs are counted likewise. A percentage is null where the mean size is within the margin. Agreement between methods doesn't show that they're right.", "quantities": [{"quantity": "the acceptor level, at which it turns negative, in eV above the valence-band top", "methods_and_checks": ["Each member is one guest atom in a supercell at one k-point, corrected for the cell's size, and usually by a larger cell in r²SCAN, which in narrow gaps has four. With VASP its structures were searched for in PBEsol and relaxed in r²SCAN, with rVV10 where that is named. The hybrids HSE06 and DD-RSH-CAM, in our DFT code, start mainly from those and from each other's, and r²SCAN's levels are set against HSE06's band edges, so the three aren't independent. Spin–orbit coupling is left out. Where an element has several sites, members may be on different ones. A value that isn't settled is left out, and the members' own records have further doubts. On 104 measured levels r²SCAN was 14% of the gap off on average, which passed our mark. It missed on 3d metals on a site and in Ge. On 105 measured levels HSE06 was 13% of the gap off on average, which passed our mark. It missed on 3d metals on a site, on interstitials and in Ge. On 98 measured levels DD-RSH-CAM was 16% of the gap off on average, which passed our mark. It missed on 3d metals on a site, on interstitials, in Ge, on single acceptors, on interstitial hydrogen and on 3d metals. The tests of the method as it's run here weren't blind: the calculation, and our rules for which values count, were refined after results on those cases had been seen, though nothing was fitted to them. In earlier blind tests against measurement, all three passed our mark on hydrogen and missed it on single donors, and r²SCAN passed it on 3d metals and missed it on single acceptors. A level in the gap is never negative, so the tally of signs says nothing here."], "members": [{"member": "YAl3N4 (Cm)", "note": "None was found in r²SCAN. It isn't settled in HSE06 and DD-RSH-CAM."}, {"member": "Y2O3 (Ia-3)", "note": "It is (0/−2) in each method.", "r²SCAN": 4.81, "HSE06": 4.79, "DD-RSH-CAM": 5.9}, {"member": "Y3Al5O12 (Ia-3d)", "note": "It is (0/−2) in each method.", "r²SCAN": 5.62, "HSE06": 5.54, "DD-RSH-CAM": 6.79}, {"member": "YOF (R-3m)", "note": "It is (0/−2) in each method.", "r²SCAN": 5.0, "HSE06": 4.96, "DD-RSH-CAM": 6.22}], "agreement": {"margin": 0.05, "all methods": {"on_each_member's_sign": {"agree": 3, "disagree": 0}, "on_each_pair's_order": {"agree": 3, "disagree": 0}}, "HSE06 against r²SCAN": {"on_each_member's_sign": {"agree": 3, "disagree": 0}, "on_each_pair's_order": {"agree": 3, "disagree": 0}, "mean_difference": -0.0467, "mean_absolute_difference_as_percent_of_the_mean_size": 0.9, "mean_absolute_difference_in_changes_between_members_as_percent_of_their_mean_size": 7.4}, "DD-RSH-CAM against r²SCAN": {"on_each_member's_sign": {"agree": 3, "disagree": 0}, "on_each_pair's_order": {"agree": 3, "disagree": 0}, "mean_difference": 1.16, "mean_absolute_difference_as_percent_of_the_mean_size": 22.6, "mean_absolute_difference_in_changes_between_members_as_percent_of_their_mean_size": 16.0}}}, {"quantity": "formation energy from the elements at 0 K, with the Fermi level in mid-gap, in eV", "methods_and_checks": ["The guest comes from its element at 0 K, and any atom that it replaces returns to its own, so no compound limits their chemical potentials. The Fermi level is in the middle of HSE06's gap, and each method has its own lowest charge there. The elements have r²SCAN's structures and magnetic orders in each method, but for weak moments and moves worth under 0.05 eV, and any change that r²SCAN found in a larger supercell is added in each. Unless it's noted otherwise, the r²SCAN and rev-vdW-DF2 values are VASP's, shifted by our DFT code's difference from it on single points in r²SCAN. The HSE06 value comes from the same code and supercells as its levels, with no dispersion forces. The rev-vdW-DF2 value comes from single points in VASP on r²SCAN's structures and spins, at each charge within 0.5 eV of the lowest in r²SCAN. HSE06's and rev-vdW-DF2's formation energies haven't been checked against measurements."], "members": [{"member": "YAl3N4 (Cm)", "note": "HSE06's value rests on elemental Y, and a hybrid is poorly suited to a metal with partly filled d bands.", "r²SCAN": 2.16, "HSE06": 2.29, "rev-vdW-DF2": 2.26}, {"member": "Y2O3 (Ia-3)", "note": "HSE06's value rests on elemental Y, and a hybrid is poorly suited to a metal with partly filled d bands.", "r²SCAN": 5.34, "HSE06": 5.55, "rev-vdW-DF2": 5.42}, {"member": "Y3Al5O12 (Ia-3d)", "note": "HSE06's value rests on elemental Y, and a hybrid is poorly suited to a metal with partly filled d bands.", "r²SCAN": 5.79, "HSE06": 6.04, "rev-vdW-DF2": 5.83}, {"member": "YOF (R-3m)", "note": "HSE06's value rests on elemental Y, and a hybrid is poorly suited to a metal with partly filled d bands.", "r²SCAN": 6.08, "HSE06": 6.26, "rev-vdW-DF2": 6.14}], "agreement": {"margin": 0.1, "all methods": {"on_each_member's_sign": {"agree": 4, "disagree": 0}, "on_each_pair's_order": {"agree": 6, "disagree": 0}}, "HSE06 against r²SCAN": {"on_each_member's_sign": {"agree": 4, "disagree": 0}, "on_each_pair's_order": {"agree": 6, "disagree": 0}, "mean_difference": 0.192, "mean_absolute_difference_as_percent_of_the_mean_size": 4.0, "mean_absolute_difference_in_changes_between_members_as_percent_of_their_mean_size": 3.2}, "rev-vdW-DF2 against r²SCAN": {"on_each_member's_sign": {"agree": 4, "disagree": 0}, "on_each_pair's_order": {"agree": 6, "disagree": 0}, "mean_difference": 0.07, "mean_absolute_difference_as_percent_of_the_mean_size": 1.4, "mean_absolute_difference_in_changes_between_members_as_percent_of_their_mean_size": 1.6}}}]}